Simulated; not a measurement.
{"formula": "Y3Zn3Al", "space_group": "C2/m", "property": "optical response and colour of a metal", "method": {"name": "r²SCAN", "program": "dft", "known_error": "In our tests on 21 metals, its reflectance near 633 nm missed the measured one by 4 percentage points in the median, but by 19 to 28 in copper, TiN and AuAl₂, and in an earlier test by 38 in VN."}, "notes": ["The spectrum is that of independent particles, without local fields or spin–orbit coupling. The free electrons' damping isn't calculated, but taken as 0.1 eV. The transitions between bands are smeared by 0.1 eV, and their lifetimes, which would smooth peaks and dips, are left out.", "A reflectance is a flat surface's at normal incidence, and the colour is that of its mirror reflection in daylight. They and ε are means over polarisations. The film is free-standing and has that mean ε, and the sunlight is AM1.5G. The sphere is far smaller than the wavelength, and a value for a range is a mean over photon energy.", "The lowest plasmon is taken as the first energy at which ε₁ rises through zero with an ε₂ under 2, or under 5 if that zero is sharp. The strongest peak of energy loss can lie far higher. Over 8 eV ε₁ often grazes zero, so the plasmon can be many eV wide, and another zero could have counted. Its energy hasn't been tested against measurement."], "values": {"unscreened_plasma_energy_of_free_electrons_eV": 2.63, "least_unscreened_plasma_energy_over_polarisations_eV": 2.13, "polarisation_of_plasmon_and_onset": "in the direction in which the crystal conducts best", "lowest_plasmon_eV": 12.9, "interband_onset_eV": null, "reflectance_percent": {"450 nm": 43, "550 nm": 51, "633 nm": 57, "650 nm": 59}, "permittivity_at_633_nm": {"ε1": -6.5, "ε2": 12}, "interband_ε2": {"0.5 eV": 94, "0.75 eV": 55, "1 eV": 38, "1.25 eV": 26, "1.5 eV": 20, "2 eV": 12, "3 eV": 8.2, "5 eV": 7.3}, "plasmonic_quality_−ε1/ε2_at_633_nm": 0.54, "colour_CIELAB": {"L*": 77, "a*": 2, "b*": 9, "C*": 9}, "sunlight_absorbed_by_an_opaque_piece_percent": 40, "daylight_through_a_10_nm_film_percent": 39, "width_of_hyperbolic_range_eV": 0.0, "absorption_of_a_small_sphere_in_water_um2_per_um3": {"400 to 700 nm": 26, "700 to 1350 nm": 6.0}, "mean_interband_ε2_from_800_to_2500_nm": 42}, "structure": {"cell": {"a": 10.649, "b": 4.318, "c": 14.414, "beta": 109.42}, "sites": [["Y", "4i", 0.0355, 0, 0.3844], ["Y", "4i", 0.1068, 0, 0.9206], ["Y", "4i", 0.2506, 0, 0.2264], ["Zn", "4i", 0.371, 0, 0.4588], ["Zn", "4i", 0.3934, 0, 0.9248], ["Zn", "4i", 0.4578, 0, 0.7656], ["Al", "4i", 0.2526, 0, 0.6037]], "relaxed_in": "r²SCAN", "starting_structure": "a calculated one from the Alexandria database"}, "ground_state": {"method": "r²SCAN", "program": "dft", "energy_above_hull_meV_per_atom": 37, "magnetic_order": "none"}, "notes_on_the_results": {"notes": ["The free electrons' plasma energy is 2.63 eV (3.1 along b, 2.5 at 3° from a and 2.1 nearly perpendicular to the ab plane). The plasmon is given for light polarised in the direction in which the crystal conducts best. That polarisation's ε₁ first rises through zero at 3.01 eV, but with an ε₂ of 7.6 that is too damped to count as a plasmon. The lowest zero that is sharp, or has little loss, is the plasmon at 12.90 eV.", "For light polarised in the direction in which the crystal conducts best, the ε₂ of the transitions between bands is already over 1 at 0.3 eV, the lowest energy that is looked at, so no onset is given. A clear window, in which it stays under 1 just above the plasmon, is looked for only where the plasmon lies under 5 eV.", "At 633 nm, by axis, ε is −12 + 15i at 4° from a, −3.9 + 11i along b and −3.7 + 9.5i nearly perpendicular to the ab plane. Depending on the polarisation, the reflectance runs from 52 to 68%, a contrast of 16 points.", "The absorption of a small sphere of it in water has no strong, clear peak between 0.5 and 5 eV, but rises to 69 μm² per μm³ by 5 eV. The sphere's plasmon needs ε₁ near −3.5 and a small ε₂.", "From 2.54 eV to 4.02 eV, ε₁ is negative for one polarisation and positive for another, and that is the widest of several such stretches. But to count as hyperbolic it has to be larger in size than ε₂ in both, and no such range is 0.05 eV wide. Within that stretch it comes nearest at 2.92 eV, where ε is −2.4 + 7.1i at 8° from a and 2.2 + 9.0i nearly perpendicular to the ab plane."]}, "run_times": {"this_property": ["r²SCAN single point with independent-particle optics (14 atoms, 225 k-points, 192 bands, k·p interpolation between the k-points): 49 s on 16 vCPUs (AMD EPYC)."]}}